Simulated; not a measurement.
{"formula": "LaAu5Ga3", "space_group": "Cmcm", "property": "electric field gradients and quadrupole couplings", "method": {"name": "r²SCAN", "program": "dft", "known_error": "These runs use's own PAW data, which differ from the ground state's."}, "notes": ["The gradients are for atoms at rest. Vzz is the tensor's principal value of largest size. A coupling is the size of eQVzz/h, for the isotope's tabulated quadrupole moment Q (Stone, IAEA, INDC(NDS)-0833, 2021). A site's number counts its element's sites in the structure's order.", "Spin–orbit coupling is left out, which can move the gradients at and beside Au. In our tests it moved some heavy elements' by next to nothing, and Bi's in Bi₂Se₃ by over half."], "caution": "Some of these results are doubtful; see the notes after them.", "values": {"sites": {"La": {"Vzz_1e21_V_per_m2": 3.88, "asymmetry": 0.82, "isotope": "139La", "quadrupole_coupling_size_MHz": 19.3, "highest_NQR_line_MHz": 3.84}, "Au1": {"Vzz_1e21_V_per_m2": -4.71, "asymmetry": 0.19, "Vzz_axis": "towards a neighbouring Au", "isotope": "197Au", "quadrupole_coupling_size_MHz": 62.2, "highest_NQR_line_MHz": 31.3}, "Au2": {"Vzz_1e21_V_per_m2": 13.3, "asymmetry": 0.61, "Vzz_axis": "along a", "isotope": "197Au", "quadrupole_coupling_size_MHz": 175, "highest_NQR_line_MHz": 92.9}, "Au3": {"Vzz_1e21_V_per_m2": -16.6, "asymmetry": 0.28, "Vzz_axis": "towards a neighbouring Au", "isotope": "197Au", "quadrupole_coupling_size_MHz": 219, "highest_NQR_line_MHz": 111}, "Ga1": {"Vzz_1e21_V_per_m2": -2.21, "asymmetry": 0.34, "isotope": "69Ga", "quadrupole_coupling_size_MHz": 9.14, "highest_NQR_line_MHz": 4.66}, "Ga2": {"Vzz_1e21_V_per_m2": -3.39, "asymmetry": 0.4, "isotope": "69Ga", "quadrupole_coupling_size_MHz": 14.0, "highest_NQR_line_MHz": 7.18}}}, "structure": {"cell": {"a": 3.994, "b": 13.31, "c": 13.697}, "sites": [["La", "4c", 0, 0.1783, 0.25], ["Au", "4a", 0, 0, 0], ["Au", "8f", 0, 0.1979, 0.5983], ["Au", "8f", 0, 0.5073, 0.6507], ["Ga", "4c", 0, 0.9088, 0.25], ["Ga", "8f", 0, 0.3666, 0.5198]], "relaxed_in": "r²SCAN", "starting_structure": "a calculated one from the Alexandria database"}, "ground_state": {"method": "r²SCAN", "program": "dft", "energy_above_hull_meV_per_atom": 50, "magnetic_order": "none"}, "notes_on_the_results": {"notes": ["By Löwdin's projections in the DFT code, Au1's d orbitals hold 9.63 electrons, and dxy + dx²−y² − (dxz + dyz)/2 − dz² is −0.01, with z along the axis of Vzz; Au2's d orbitals hold 9.59 electrons, and dxy + dx²−y² − (dxz + dyz)/2 − dz² is −0.05, with z along the axis of Vzz; Au3's d orbitals hold 9.62 electrons, and dxy + dx²−y² − (dxz + dyz)/2 − dz² is +0.04, with z along the axis of Vzz. These counts move charge from anions to cations, so they compare only between sites with like neighbours, and to about 0.03 electron. A positive imbalance makes Vzz more positive, but uneven p orbitals, which aren't counted, often outweigh it.", "The gradient at Au1, Au2 and Au3 is less sure than the known error says. Those of linear gold(I) were 11 to 38% too small, and those of square-planar gold(III) up to 1.9 mm/s off, most of all where the measured one is near zero.", "At La, Ga1 and Ga2, a coarser mesh of k-points may change the gradient by up to a quarter, or by 0.04 × 10²¹ V/m² where it is small.", "Where the asymmetry is near 1, Vzz's sign and axis say little."]}, "run_times": {"this_property": ["r²SCAN single point with electric field gradients (18 atoms, 576 k-points): 1.8 min on 16 vCPUs (Intel Xeon).", "r²SCAN single point with electric field gradients on a coarser k-mesh as a check (18 atoms, 324 k-points): 2.3 min on 4 vCPUs (Intel Xeon).", "r²SCAN single point (18 atoms, 324 k-points): 65 s on 16 vCPUs (Intel Xeon).", "Together these used 56 vCPU-minutes."]}}